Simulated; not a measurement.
{"property": "core-level binding energies and their shifts (XPS)", "surface": "bare bixbyite In₂O₃(111)", "species": "pyridine (pyridine), adsorbed whole. Its N is bonded to 1 In of the surface.", "structure_from": "r²SCAN+rVV10 in our DFT code relaxed it, after a search with a learned potential. It's the lowest structure found in which the adsorbate stays whole, and its reactions, which may lead lower, weren't searched for. In that functional it lies at -1.40 eV from the clean slab and the free adsorbate.", "series": ["Core levels after adsorption of pyridine on bare oxides, changing the oxide", "Core levels after adsorption of pyridine on bixbyite In₂O₃(111), changing how the surface is ended"], "slab": "The slab was cut from the bulk crystal, with 3 trilayers, of which the lowest is held. Its back is bare and relaxed. Here its cell has 72 O, 48 In, 5 C, N and 5 H in all, on 1.78 nm², which makes 0.56 of the added species per nm².", "definition": "A binding energy is the energy that takes one electron out of that atom's core shell, with the other electrons relaxed and the nuclei held, as in the main line of an X-ray photoelectron spectrum (XPS). It counts from the clean face's vacuum level, with the substrate's own lines held where they are on the clean face, as spectra are aligned in practice. A measured spectrum counts from the sample's Fermi level, and so lies several eV lower, so it's the distances between the lines here, the substrate's included, that compare with one. A shift is this line less the other, so that a positive one is a higher binding energy. Its initial-state part is the change in the depth of the shell's Kohn–Sham level without a hole, and its final-state part is the rest, which is negative where the hole is better screened. Satellites, multiplets and vibrations are left out.", "method": "Plane-wave PAW DFT in VASP 6.6.1, in r²SCAN, HSE06 and PBEsol, all on that one structure, with a cutoff of 450 eV, real-space projectors, Gaussian smearing of 0.05 eV, the Γ point, and the Coulomb kernel cut off across the vacuum. The PAW files are O, In_d, C, N_GW and H. Each energy is the difference of two self-consistent total energies, with and without the hole (ΔSCF). The hole is spherical and has no spin, and the rest of the core is frozen. The runs have no spin. The electron leaves the slab. Our own classical correction turns the thin slab, with a hole in every cell, into a thick solid with one hole. It treats the hole as a charge in a layered dielectric (after Komsa and Pasquarello, Phys. Rev. Lett. 110, 095505, 2013), whose permittivity is the slab's own answer to a field in r²SCAN. With a hole the bands' fillings are held, with few or no empty bands, so VASP's warnings of too few bands and of their order are expected. The energy is minimised until a step gains under 3 meV, or for at most 16 steps (twice, if those still gain over 30), in PBEsol from the ground state's orbitals, and then in each other functional from the last one's. That aims at the state which grows out of the ground state, though where the hole pulls an empty level down, electrons can drift into it. Charges are Bader's, from critic2, and count the hole's own. They're only a rough guide to a shift, since a hole makes its atom's basin swell, and the border between two atoms of one element moves easily. So a species' gain of Bader electrons overstates what the hole draws from the slab, most of all where its atom is bonded to the surface. A bond here is a distance within about 0.4 Å of the sum of two covalent radii.", "scale": "The calculation gives only differences, so each functional is made to match one measured line of each element, which no shift depends on: N 1s at 405.52 eV in NH3 gas (as given by Jana and Herbert, 2023); C 1s at 290.84 eV in CH4 gas (as given by Wang and Chong, 2025); In 3d5/2 at 443.9 eV from the Fermi level in indium (as given by the X-Ray Data Booklet), with HSE06 made to match r²SCAN on InMe3 gas instead; O 1s at 539.9 eV in H2O gas (as given by Ozaki et al., 2016). ", "known_errors": "Our lab check was on OH, water and small molecules on oxides, half of them on TiO₂. r²SCAN missed 14 measured shifts between two lines of one element in one sample by 0.30 eV on average, or 11% of their mean size (HSE06 by 0.31 eV and PBEsol by 0.29 eV), and by 1.1 at most, and had the right sign in 14 of the 14 of 0.2 eV or more. It missed 4 distances between lines of unlike elements by 0.34 eV on average, or 0.16% (HSE06 by 0.26 eV and PBEsol by 0.53 eV), and by 0.5 at most. That met our own marks. The scale of In is set in a metallic crystal, and carries over to other materials less well. On such scales r²SCAN's binding energies of gases were off from measurements by -0.1 to +0.1 eV for Sn, -1.2 to -0.3 eV for Ti, -1.1 to -0.3 eV for Cr, +0.3 to +0.4 eV for Fe and +0.2 to +0.9 eV for Co (at most 0.3%), and no other element was tested. A distance between such a line and another element's has that error too, and shifts between like compounds should be surer. On the molecules by which we chose the PAW files, r²SCAN's shifts differed on average from those of all-electron PySCF, whose whole core relaxes, by 0.04 eV for N (1%; 8 molecules; 0.02 eV in the final-state part alone), 0.05 eV for C (1%; 10 molecules; 0.03 eV in the final-state part alone), 0.04 eV for In (2%; 3 molecules; 0.08 eV in the final-state part alone) and 0.03 eV for O (2%; 8 molecules; 0.05 eV in the final-state part alone). In tests on a few insulators and semiconductors, a line moved by 0.03 eV on average and 0.16 at most with the holes twice as far apart, at the same coverage (21 holes, in PBEsol); by 0.03 eV on average and 0.10 at most with a thicker slab (9 holes, in PBEsol); by 0.01 eV on average and 0.08 at most with a finer k-mesh (15 holes, in PBEsol); by 0.03 eV on average and 0.13 at most with a cutoff of 600 eV and exact projectors (9 holes, in r²SCAN). Between our thin slabs of one compound, the distance of the substrate's own lines from each other varies by up to about 0.4 eV (0.7 in SrTiO₃). No shift of a surface species from a free molecule was checked against measurements, and such a one also has the error of the face's vacuum level. The lines are for this coverage, and include the field of the species in the other cells. In three PBEsol tests outside metals, a quarter of the coverage moved a line by 0.14 to 0.37 eV, or 14 to 27% of the species' change to the vacuum level. A line also depends on its structure: bonds 0.02 Å shorter moved one molecule's Hf 4f by 0.22 eV.", "substrate": {"about": "Its own lines are of a hole on one atom near the clean slab's middle, which is only 4 Å under its outermost atoms, moved by their initial-state shifts to the mean of that element's atoms there.", "binding_energy_eV": {"In 3d5/2": {"r²SCAN": 449.37, "HSE06": 449.38, "PBEsol": 449.3}, "O 1s": {"r²SCAN": 534.94, "HSE06": 534.9, "PBEsol": 535.11}}, "standard_deviation_of_those_atoms'_levels_in_r²SCAN_eV": {"In": 0.1, "O": 0.14}, "electronic_permittivity_in_the_slab's_middle_in_r²SCAN": 4.5, "change_of_the_vacuum_level_from_the_clean_face's_in_r²SCAN_eV": -0.67}, "lines": [{"line": "N 1s", "atom": "N1", "which_is": "N in pyridine, bonded to 2 C, and to In of the surface", "atoms_like_it_with_itself": 1, "bond_lengths_ang": {"C": [1.34, 1.35], "surface In": [2.41]}, "height_over_the_clean_face's_outermost_heavy_atom_ang": 1.0, "binding_energy_eV": {"r²SCAN": 405.11, "HSE06": 405.24, "PBEsol": 405.11}, "shifts": [{"from": "free pyridine's N bonded to 2 C", "eV": {"r²SCAN": 0.53, "HSE06": 0.62, "PBEsol": 0.43}, "initial-state_part_in_r²SCAN_eV": 2.22, "final-state_part_in_r²SCAN_eV": -1.69}], "in_r²SCAN": {"bader_charge_without_and_with_the_hole_e": [-1.35, -1.21], "species'_gain_of_bader_electrons_with_the_hole": 0.28, "correction_for_the_hole's_images_already_included_eV": 1.92}}, {"line": "C 1s", "atom": "C2", "which_is": "C in pyridine, bonded to H, N and C", "atoms_like_it_with_itself": 2, "bond_lengths_ang": {"H": [1.08], "N": [1.34], "C": [1.39]}, "height_over_the_clean_face's_outermost_heavy_atom_ang": 1.6, "doubt": "Its energy was slow to settle, probably as electrons drifted into a level that the hole pulls down. So every functional's value may include some or all of that transfer, and a measured line may be split, or lie higher. ", "binding_energy_eV": {"r²SCAN": 291.41, "HSE06": 291.53, "PBEsol": 291.37}, "shifts": [{"from": "free pyridine's C bonded to H, N and C", "eV": {"r²SCAN": 0.07, "HSE06": 0.14, "PBEsol": -0.03}, "initial-state_part_in_r²SCAN_eV": 1.47, "final-state_part_in_r²SCAN_eV": -1.4}], "in_r²SCAN": {"bader_charge_without_and_with_the_hole_e": [0.46, -0.72], "species'_gain_of_bader_electrons_with_the_hole": 0.21, "range_of_the_like_atoms'_initial-state_shifts_from_this_one_eV": [0.0, 0.11], "correction_for_the_hole's_images_already_included_eV": 1.97}}, {"line": "C 1s", "atom": "C3", "which_is": "C in pyridine, bonded to H and 2 C", "atoms_like_it_with_itself": 3, "bond_lengths_ang": {"H": [1.08], "C": [1.38, 1.39]}, "height_over_the_clean_face's_outermost_heavy_atom_ang": 2.2, "binding_energy_eV": {"r²SCAN": 290.83, "HSE06": 290.93, "PBEsol": 290.81}, "shifts": [{"from": "free pyridine's C bonded to H and 2 C (the one at 290.70 eV in r²SCAN, 1.39 and 1.39 Å from its heavy neighbours)", "eV": {"r²SCAN": 0.12, "HSE06": 0.19, "PBEsol": 0.0}, "initial-state_part_in_r²SCAN_eV": 1.43, "final-state_part_in_r²SCAN_eV": -1.31}], "in_r²SCAN": {"bader_charge_without_and_with_the_hole_e": [0.08, -1.26], "species'_gain_of_bader_electrons_with_the_hole": 0.22, "range_of_the_like_atoms'_initial-state_shifts_from_this_one_eV": [-0.13, 0.22], "correction_for_the_hole's_images_already_included_eV": 2.0}}, {"line": "In 3d5/2", "atom": "In4", "which_is": "surface In bonded to 5 O, and to N of the species", "atoms_like_it_with_itself": 1, "bond_lengths_ang": {"O": [2.13, 2.13, 2.2, 2.22, 2.22], "species N": [2.41]}, "height_over_the_clean_face's_outermost_heavy_atom_ang": -1.2, "binding_energy_eV": {"r²SCAN": 449.59, "HSE06": 449.61, "PBEsol": 449.5}, "shifts": [{"from": "the substrate's own line", "eV": {"r²SCAN": 0.22, "HSE06": 0.23, "PBEsol": 0.21}, "initial-state_part_in_r²SCAN_eV": 0.16, "final-state_part_in_r²SCAN_eV": 0.06}], "in_r²SCAN": {"bader_charge_without_and_with_the_hole_e": [1.91, 2.33], "correction_for_the_hole's_images_already_included_eV": 1.68}}], "agreement_of_the_functionals": {"shifts_whose_sign_they_agree_on": 2, "shifts_whose_sign_they_disagree_on": 0, "other_shifts_within_0.1_eV_of_zero_in_one_or_more": 2, "their_mean_span": "0.14 eV, or 59% of the shifts' mean size"}, "clean_face's_top_atoms'_binding_energies_in_r²SCAN_eV": ["In bonded to 6 O, 0.8 Å deep: 448.85", "In bonded to 6 O, 1.1 Å deep: 449.18", "In bonded to 5 O, 0.9 Å deep: 449.55"], "structure": {"about": "In Å, with z along the outward normal. The atoms with lines are numbered, and the rest of the species and the slab's nearest atoms follow.", "cell_ang": [[14.324, 0.0, 0.0], [-7.162, 12.405, 0.0], [0.0, 0.0, 22.0]], "atoms": ["N1 0.00 0.00 0.00", "C2 -0.39 -1.14 0.57", "C3 2.05 -0.13 1.24", "In4 -0.91 0.36 -2.20", "C 1.66 -1.36 1.77", "C 0.41 -1.86 1.45", "C 1.19 0.51 0.36", "H 2.33 -1.91 2.43", "H 0.06 -2.81 1.83", "H -1.38 -1.50 0.30", "H 1.47 1.46 -0.08", "H 3.01 0.32 1.47", "O 0.97 1.32 -2.52", "O -2.61 -0.74 -1.54", "O -0.29 -1.65 -2.84", "O -0.95 0.59 -4.41", "O -2.52 1.90 -2.31", "O 3.18 2.56 -1.48", "O -0.58 -3.69 -1.00", "In 3.09 0.58 -2.14", "In -2.16 -2.73 -2.15", "In 1.48 3.43 -2.38", "In -4.23 0.39 -2.11", "In -0.63 -1.52 -4.96", "In 1.09 1.24 -4.82", "In -2.66 1.75 -4.82", "In 1.17 -2.95 -1.97", "O 4.90 -0.39 -1.46"]}, "run_times": ["the ground state of a slab in VASP, in PBEsol and then r²SCAN and then HSE06, with its answer to a field (131 atoms): 3,262 s on 16 vCPUs (AMD EPYC).", "a core hole of a slab in VASP, in PBEsol and then r²SCAN and then HSE06, 4 runs (131 atoms): 2,232 to 2,834 s each on 16 vCPUs (AMD EPYC, Intel Xeon)."]}